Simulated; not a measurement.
{"formula": "C3H9ClN4O7", "space_group": "P-1", "property": "band gap under pressure", "method": {"name": "r²SCAN+rVV10, from cells of slightly less and more volume with the shape and atoms relaxed, at 0 K", "program": "dft", "known_error": "In our tests of r²SCAN on nine mostly stiff crystals without moments, the gap's dE/d ln V was on average 1.0 eV from the measured one and its dE/dP 7 meV per GPa, though a soft crystal's error per GPa can be many times that."}, "notes": ["Its molecules, chains or layers are only weakly bound to one another, so the modulus, and any slope per GPa, is rough.", "The remaining notes are on the crystal's structure and ground state.", "In a crystal of molecules, the gap in r²SCAN+rVV10 was typically 35 to 45% narrower than by G₀W₀ in our tests."], "caution": "Some of these results are doubtful; see the notes after them.", "structure": {"cell": {"a": 6.663, "b": 7.787, "c": 9.886, "alpha": 89.37, "beta": 99.66, "gamma": 114.94}, "sites": [["C", "2i", 0.1588, 0.3483, 0.2626], ["C", "2i", 0.2094, 0.5395, 0.1995], ["C", "2i", 0.3217, 0.7108, 0.2993], ["H", "2i", 0.0251, 0.2014, 0.0709], ["H", "2i", 0.0652, 0.935, 0.8033], ["H", "2i", 0.0522, 0.5439, 0.1494], ["H", "2i", 0.1014, 0.3413, 0.3604], ["H", "2i", 0.17, 0.7744, 0.8481], ["H", "2i", 0.3044, 0.3161, 0.2769], ["H", "2i", 0.3149, 0.5602, 0.1216], ["H", "2i", 0.3187, 0.5483, 0.8506], ["H", "2i", 0.4963, 0.7356, 0.9257], ["O", "2i", 0.0011, 0.6204, 0.3947], ["O", "2i", 0.2672, 0.9902, 0.2969], ["O", "2i", 0.2974, 0.0753, 0.6366], ["O", "2i", 0.3215, 0.7456, 0.5359], ["O", "2i", 0.357, 0.9051, 0.1157], ["O", "2i", 0.3678, 0.6854, 0.8504], ["O", "2i", 0.4001, 0.3738, 0.5989], ["N", "2i", 0.026, 0.8004, 0.835], ["N", "2i", 0.2046, 0.6902, 0.4236], ["N", "2i", 0.3146, 0.8873, 0.2309], ["N", "2i", 0.4327, 0.2397, 0.6407], ["Cl", "2i", 0.2166, 0.2536, 0.911]], "relaxed_in": "r²SCAN+rVV10", "starting_structure": "a measured one from the Crystallography Open Database"}, "values": {"gap_slope_with_pressure_meV_per_GPa": 19.4, "gap_slope_with_log_volume_eV": -0.33, "least_direct_gap_slope_with_log_volume_eV": -0.27, "hydrostatic_bulk_modulus_GPa": 17.0}, "ground_state": {"method": "r²SCAN+rVV10", "program": "dft", "energy_above_hull_meV_per_atom": 550, "band_gap_eV": 2.74, "magnetic_order": "none"}, "notes_on_the_results": {"notes": ["With 2% less and more volume (steps of 0.02 in ln V), and the shape and atoms relaxed, the pressure changes by +0.37 and −0.31 GPa, which is a bulk modulus of 17.0 GPa. Each 1% of volume changes a by 0.30%, b by 0.12% and c by 0.50%, and the angles too.", "The r²SCAN+rVV10 gap changes by +8 meV when squeezed and by −5 meV when stretched, so dE/d ln V is −0.33 eV and dE/dP is 19.4 meV per GPa.", "The least direct gap changes by +7 meV when squeezed and by −3 meV when stretched, so its dE/d ln V is −0.27 eV and its dE/dP is 15.7 meV per GPa. The two sides differ, so that slope is rough.", "A slope of under 1 eV in the volume is within the method's error, so even its sign is unsure."]}, "run_times": {"this_property": ["r²SCAN+rVV10 relaxation in a fixed cell, 11 runs (48 atoms, 90 k-points): from 18 s (4 steps) to 2.2 min (8 steps) on 16 vCPUs, summing to 11 min.", "r²SCAN+rVV10 single point with band energies, 3 runs (48 atoms, 24 k-points): from 13 s (bands at 47 k-points) to 28 s (bands at 46 k-points) on 16 vCPUs (Intel Xeon), summing to 60 s.", "Together these used 3.3 vCPU-hours."]}}